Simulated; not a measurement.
{"formula": "Sr2P2S6", "space_group": "P2_1/c", "property": "band gap", "method": {"name": "HSE06, without phonons or spin–orbit coupling, but for the values that name the coupling", "program": "dft"}, "notes": ["Coordinates of k are in the reciprocal axes of the conventional cell."], "values": {"band_gap_eV": 4.27, "gap_type": "direct", "valence_top_at": "zone-boundary point k = (0.5, 0, 0)", "conduction_bottom_at": "zone-boundary point k = (0.5, 0, 0)", "least_direct_gap_eV": 4.27, "band_gap_with_spin_orbit_eV": 4.26}, "structure": {"cell": {"a": 6.718, "b": 7.63, "c": 11.441, "beta": 124.26}, "sites": [["Sr", "4e", 0.2092, 0.1133, 0.2493], ["P", "4e", 0.1285, 0.6071, 0.0655], ["S", "4e", 0.0894, 0.2024, 0.9415], ["S", "4e", 0.2794, 0.688, 0.9633], ["S", "4e", 0.3602, 0.5037, 0.2588]], "relaxed_in": "r²SCAN", "starting_structure": "a calculated one from the Materials Project"}, "ground_state": {"method": "r²SCAN", "program": "dft", "energy_above_hull_meV_per_atom": 0, "band_gap_eV": 3.56, "magnetic_order": "none"}, "notes_on_the_results": {"notes": ["The gap with spin–orbit coupling is HSE06's, less the 0.01 eV that the coupling takes from the gap in r²SCAN on this structure."], "on_the_method": {"known_error": "In our tests on crystals other than halides to which it gave 4 to 6 eV, HSE06 missed 14 measured band gaps by 0.4 eV on average, nearly always too narrow, and 28 edges of absorption by as much, either way."}}, "run_times": {"this_property": ["HSE06 single point with band energies (20 atoms, 12 k-points, bands at 1 k-point): 39 s on 16 vCPUs (AMD EPYC).", "r²SCAN+SOC single point with band energies (20 atoms, 24 k-points, with a search for the band edges): 18 min on 16 vCPUs (AMD EPYC).", "Together these used 5.0 vCPU-hours.", "Of these, the runs added for a study of the band edges with spin–orbit coupling used 4.8 vCPU-hours."]}}